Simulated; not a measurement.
{"formula": "KAgSeF6", "space_group": "P312", "property": "relaxed structure and formation energy", "method": {"name": "r²SCAN", "program": "dft", "known_error": "On oxides and halides in our tests, it missed measured formation enthalpies by 0.07 eV per atom and volumes by 1% on average. Its competing phases and elements may have used any of our builds. Put on one zero, their energies agreed within 0.13 meV per atom in nine of ten, but about one magnetic run in fifty ended in another state."}, "notes": ["A learned potential took the relaxation's first steps, and DFT finished it. No distortion of lower symmetry was looked for, except any that an order of spins or orbitals brings, so the crystal may be unstable against one.", "The hull is built from a list of measured and predicted phases of these elements, in the same method. Most of those were relaxed by a learned potential and then loosely by DFT, which in a few left the potential's cell as it was.", "In our tests the cohesive energies of 22 transition metals missed by 0.4 eV per atom on average, and a compound carries its elements' errors in proportion.", "The formation energy is relative to bcc K, fcc Ag, trigonal Se and F₂ molecules.", "Our list of phases has no other structure of this formula, so none was compared.", "r²SCAN puts Cu's and Ag's filled d levels too high, so such a compound's gap is typically 1 to 2 eV too narrow, and can close."], "structure": {"cell": {"a": 5.989, "c": 5.153}, "sites": [["K", "1a", 0, 0, 0], ["Ag", "1d", "1/3", "2/3", 0.5], ["Se", "1f", "2/3", "1/3", 0.5], ["F", "6l", 0.399, 0.0602, 0.7104]], "relaxed_in": "r²SCAN", "before_relaxation": {"source": "a calculated one from the Alexandria database", "space_group": "P312", "cell": {"a": 6.095, "c": 5.19}, "sites": [["K", "1a", 0, 0, 0], ["Ag", "1d", "1/3", "2/3", 0.5], ["Se", "1f", "2/3", "1/3", 0.5], ["F", "6l", 0.4006, 0.0611, 0.7103]]}}, "values": {"formation_energy_eV_per_atom": -1.902, "energy_above_hull_meV_per_atom": 101, "cohesive_energy_eV_per_atom": 3.18, "band_gap_eV": 4.1, "gap_is_direct": false, "least_direct_gap_eV": 4.11, "density_g_per_cm3": 3.53, "volume_Å3_per_atom": 17.79, "magnetic_order": "none", "dimensions_of_bonding": 3, "is_polar": false, "nearest_neighbours_Å": {"Se–F": 1.95, "Ag–F": 2.44, "K–F": 2.68}, "neighbours": {"K": "6 F at 2.68 Å [KF₆ octahedron, angles 79 to 98°]", "Ag": "6 F at 2.44 Å", "Se": "6 F at 1.95 Å [SeF₆ octahedron]", "F": "1 Se at 1.95 Å, 1 Ag at 2.44 Å and 1 K at 2.68 Å"}, "lowest_mixture_of_other_formulas": [{"formula": "KSeF5", "space_group": "Pnma", "share_of_atoms": 0.778, "formation_energy_eV_per_atom": -2.245, "structure_is_by_analogy": true}, {"formula": "AgF", "space_group": "P6_3/mmc", "share_of_atoms": 0.222, "formation_energy_eV_per_atom": -1.159, "structure_is_from": "our own calculations"}], "energy_above_that_mixture_meV_per_atom": 101}, "notes_on_the_results": {"notes": ["Through its 6 F, Ag shares edges with 3 Se. Through its 6 F, Se shares edges with 3 Ag. That count leaves out K.", "The AgF in the mixture lies 20 meV per atom below a measured form, which is in space group Fm-3m (COD 9008598).", "No moments survive from a start with parallel spins.", "The band gap is indirect, from L to A. The least direct gap lies at A."]}, "run_times": {"relaxation_and_ground_state": ["The learned potential PET-MAD, first guess at the structure, which DFT may not use (9 atoms): 9 s on 4 vCPUs (AMD EPYC).", "r²SCAN single point, 2 runs (9 atoms): 12 s (80 k-points, spin-polarised) and 15 s (7×7×7 k-mesh) on 4 vCPUs (Intel Xeon).", "r²SCAN relaxation (9 atoms, 80 k-points, 5 steps): 11 s on 4 vCPUs (Intel Xeon).", "r²SCAN single point with band energies, 2 runs (9 atoms, 80 k-points): 9 s (bands at 21 k-points) and 15 s (bands at 68 k-points) on 4 vCPUs (Intel Xeon).", "Together these used 4.7 vCPU-minutes."]}}